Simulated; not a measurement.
{"formula": "K2Hg3Ge2S8", "space_group": "C2", "property": "Seebeck coefficient against doping and temperature", "of": {"carriers": "holes"}, "method": {"name": "Boltzmann equation at a constant relaxation time, on r²SCAN's bands with spin–orbit coupling and without rVV10", "program": "The DFT code and BoltzTraP2 26.3.1", "known_error": "In our only tests with gaps over 1 eV in r²SCAN, on three oxides and TiCoSb, whose gaps reach 2.2 eV, it fell short of all 14 measured coefficients, typically by a third. Our checks add no k-points between the lines that a note describes, so a value can occasionally be off by several times what they show, above all where many bands cross near an edge, as in a supercell."}, "notes": ["Each mass is that of one parabolic band with as many holes and the same conductivity or Seebeck coefficient.", "The values without an axis are for grains of all orientations side by side. In so low a symmetry the axes are the conductivity's principal ones, which are found anew at each doping and temperature.", "While one sign of carrier conducts, the coefficient depends on how the relaxation time changes with energy, and not on its length. The second set of values has scattering in proportion to the density of states, which in doped crystals missed measurements by more, nearly always falling short, and sometimes had the wrong sign.", "The highest power factor is sought among the dopings of 10¹⁷ to 10²¹ per cm³ that give the coefficient the carriers' own sign, and leave the Fermi level within 0.5 eV of the gap.", "Doping only moves the Fermi level in the static crystal's bands, which is crude at 10²¹ per cm³. Phonon drag and polarons are left out, and whether the crystal can be so doped or so heated isn't calculated.", "The remaining notes are on the crystal's structure and ground state.", "The gap in r²SCAN+rVV10 is typically 20 to 30% too narrow, by our tests."], "values": {"net_doping_per_cm3": [1e+18, 1e+19, 1e+20, 1e+21], "seebeck_coefficient_microvolt_per_K": {"300 K": [470, 276, 109, 30], "600 K": [567, 370, 185, 65], "900 K": [631, 433, 243, 98]}, "seebeck_coefficient_with_scattering_by_density_of_states_microvolt_per_K": {"300 K": [418, 225, 62, -4], "600 K": [502, 305, 119, -2], "900 K": [556, 358, 166, 17]}, "seebeck_coefficient_by_axis_microvolt_per_K": {"best conducting": {"300 K": [470, 276, 110, 34], "600 K": [571, 374, 191, 72], "900 K": [640, 442, 253, 109]}, "second": {"300 K": [469, 274, 109, 43], "600 K": [571, 375, 192, 78], "900 K": [641, 443, 254, 107]}, "third": {"300 K": [473, 278, 107, -25], "600 K": [554, 356, 163, -10], "900 K": [595, 397, 200, 22]}}, "conductivity_over_relaxation_time_1e18_per_ohm_m_s": {"300 K": [0.032, 0.32, 2.9, 15], "600 K": [0.027, 0.27, 2.4, 14], "900 K": [0.021, 0.21, 2.0, 13]}, "conductivity_over_relaxation_time_by_axis_1e18_per_ohm_m_s": {"best conducting": {"300 K": [0.044, 0.44, 4.0, 24], "600 K": [0.037, 0.37, 3.5, 23], "900 K": [0.031, 0.3, 2.9, 21]}, "second": {"300 K": [0.029, 0.28, 2.6, 16], "600 K": [0.024, 0.24, 2.2, 15], "900 K": [0.02, 0.2, 1.9, 13]}, "third": {"300 K": [0.023, 0.23, 2.1, 4.9], "600 K": [0.019, 0.19, 1.7, 4.9], "900 K": [0.013, 0.13, 1.2, 4.4]}}, "undoped_seebeck_coefficient_microvolt_per_K": {"900 K": -483}, "undoped_seebeck_coefficient_with_scattering_by_density_of_states_microvolt_per_K": {"900 K": -824}, "undoped_seebeck_coefficient_by_axis_microvolt_per_K": {"best conducting": {"900 K": -612}, "second": {"900 K": -502}, "third": {"900 K": -178}}, "undoped_conductivity_over_relaxation_time_1e18_per_ohm_m_s": {"900 K": 7.8e-05}, "undoped_conductivity_over_relaxation_time_by_axis_1e18_per_ohm_m_s": {"best conducting": {"900 K": 0.00011}, "second": {"900 K": 8e-05}, "third": {"900 K": 5e-05}}, "undoped_carriers_of_each_sign_per_cm3": {"900 K": 1000000000000000.0}, "fermi_level_below_the_valence_band_top_eV": {"300 K": [-0.08, -0.01, 0.08, 0.29], "600 K": [-0.22, -0.1, 0.04, 0.27], "900 K": [-0.39, -0.21, -0.02, 0.24]}, "conductivity_mass_in_electron_masses": {"300 K": [0.88, 0.89, 0.97, 1.9], "600 K": [1.1, 1.1, 1.2, 2.0], "900 K": [1.3, 1.3, 1.4, 2.2]}, "seebeck_mass_in_electron_masses": {"300 K": [0.84, 0.84, 0.86, 1.0], "600 K": [0.88, 0.89, 0.91, 1.1], "900 K": [0.97, 0.97, 0.99, 1.2]}, "highest_power_factor_over_relaxation_time_1e10_W_per_m_K2_s": {"300 K": 3.6, "600 K": 8.7, "900 K": 14}, "doping_at_that_power_factor_per_cm3": {"300 K": 6e+19, "600 K": 2e+20, "900 K": 3e+20}, "seebeck_coefficient_at_that_power_factor_microvolt_per_K": {"300 K": 140, "600 K": 151, "900 K": 155}, "gap_of_these_bands_eV": 1.75}, "structure": {"cell": {"a": 9.722, "b": 8.187, "c": 9.668, "beta": 93.86}, "sites": [["K", "4c", 0.2244, 0, 0.737], ["Hg", "2a", 0, 0.324, 0], ["Hg", "2a", 0, 0.8099, 0], ["Hg", "2b", 0, 0.6384, 0.5], ["Ge", "4c", 0.235, 0.4973, 0.7664], ["S", "4c", 0.0411, 0.3506, 0.7548], ["S", "4c", 0.0761, 0.8428, 0.2424], ["S", "4c", 0.2374, 0.6429, 0.5698], ["S", "4c", 0.2503, 0.1453, 0.0466]], "relaxed_in": "r²SCAN+rVV10", "starting_structure": "a measured one from the Crystallography Open Database"}, "ground_state": {"method": "r²SCAN+rVV10", "program": "dft", "energy_above_hull_meV_per_atom": 0, "magnetic_order": "none"}, "notes_on_the_results": {"notes": ["The bands have a gap of 1.75 eV, against a gap of 1.76 eV without spin–orbit coupling.", "Within 0.3 eV of their top, the valence bands have maxima at the zone-boundary point k = (1, 0, 0) (one valley). Here k is in the reciprocal axes of the conventional cell. Valleys with a barrier of under 15 meV between them count as one. Where two bands cross, the interpolation can make the crossing look like a valley.", "The sums count the calculated bands' states within 1.2 eV of the band edges, with BoltzTraP2's limit on the Fermi function's argument (fd._FD_XMAX) set to 60. For the second set, our script finds the mean squared velocity at each energy in bins of 0.005 meV, on up to eight randomly shifted k-meshes.", "BoltzTraP2 interpolated the bands from 1,280 k-points that symmetry leaves distinct, and misses further points near the edges by about 1 meV. The crystal's lattice planes lie up to 9.6 Å apart, so each k-point near a band edge was put on a line of 16 across the zone, at right angles to those planes. As a check, the sums were repeated with lines of half as many, and with a Fourier series that is smoother from one line to the next, each time with other random shifts. That changes the given tables of Seebeck coefficients and conductivities by 1% or less, with a coefficient's size taken as at least 86 μV/K and at most 500.", "The undoped values hang on the gap, and the coefficient above all on the assumption that electrons and holes have the same relaxation time. At 900 K they hold only for a perfect crystal, since a real one's defects can outnumber so few carriers. At 300 and 600 K so few carriers cross the gap that they aren't given."]}, "run_times": {"this_property": ["r²SCAN single point (15 atoms, 30 k-points): 19 s on 4 vCPUs (AMD EPYC).", "r²SCAN single point (15 atoms, 100 k-points): 13 s on 16 vCPUs (AMD EPYC).", "r²SCAN single point with band energies (15 atoms, 30 k-points, bands at 79 k-points): 19 s on 16 vCPUs (AMD EPYC).", "r²SCAN single point with band energies (15 atoms, 30 k-points, bands at 19 k-points): 41 s on 4 vCPUs (AMD EPYC).", "r²SCAN+SOC single point with band energies, 3 runs (15 atoms, 30 k-points): from 26 s (bands at 33 k-points) to 1.9 min (bands at 165 k-points) on 16 vCPUs (AMD EPYC), summing to 3.3 min.", "r²SCAN+SOC single point with band energies, 5 runs (15 atoms, 30 k-points): from 4.0 min (bands at 207 k-points) to 7.8 min (bands at 206 k-points) on 16 vCPUs (Intel Xeon), summing to 29 min.", "BoltzTraP2, band interpolation and Boltzmann transport, 3 runs (15 atoms, 18 bands): from 20 s (643 irreducible k-points) to 28 s (1,280 irreducible k-points) on 4 vCPUs (AMD EPYC), summing to 74 s.", "BoltzTraP2, band interpolation and search for valleys (15 atoms, 18 bands, 252 irreducible k-points): 2 s on 4 vCPUs (Intel Xeon).", "Together these used 8.8 vCPU-hours."]}}